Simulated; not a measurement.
{"formula": "TiW3", "space_group": "P4/mmm", "property": "surface energy and work function", "of": {"face": "(0 0 1)", "terminations": ["TiW, with 2 W at 1.57 Å beneath it as cut", "2 W, with TiW at 1.57 Å beneath it as cut"]}, "method": {"name": "r²SCAN on a slab", "program": "dft", "known_error": "In our r²SCAN tests, work functions were 0.2 eV too low on average and up to 0.7 (37 faces of 16 crystals), and five elements' mean surface energies within 21% of measurement; compounds' are untested."}, "notes": ["The surface stress is rough: in our test on one face of a metal, it went from 0.8 to 1.9 N/m with the mesh and the thickness.", "The cut breaks 34.9 W–W (2.74 to 3.15 Å), 19.9 Ti–W (2.74 Å) and 5.0 Ti–Ti (3.15 Å) bonds per nm², for the two new faces together.", "The slab's two sides differ, so its energy and stress are their means, and any pair of numbers is in the order of the terminations.", "The slab is bare and stoichiometric. A learned potential (PET-OMat) chose its cut and starting positions, from which r²SCAN relaxed it, with its middle held. A reconstruction may have been missed, and no other thickness was tried.", "The values leave out spin–orbit coupling."], "caution": "The crystal's structure or ground state is in some doubt; see the notes after the results.", "values": {"mean_surface_energy_J_per_m2": 3.69, "work_function_eV": [3.86, 4.1], "mean_tensile_surface_stress_averaged_over_directions_N_per_m": 1.6, "outer_atoms_move_out_from_slab_middle_A": [{"Ti": -0.04, "W": -0.18}, {"W": -0.19}]}, "structure": {"cell": {"a": 4.479, "c": 3.147}, "sites": [["Ti", "1a", 0, 0, 0], ["W", "1c", 0.5, 0.5, 0], ["W", "2e", 0, 0.5, 0.5]], "relaxed_in": "r²SCAN", "starting_structure": "a calculated one from the Alexandria database", "slab": {"atoms": 20, "thickness_A": 15.7, "surface_cell": {"a": 4.48, "b": 4.48, "gamma": 90.0}}}, "ground_state": {"method": "r²SCAN", "program": "dft", "energy_above_hull_meV_per_atom": 59, "magnetic_order": "none"}, "notes_on_the_results": {"notes": ["The remaining notes are on the crystal's structure and ground state.", "Another structure of this formula, one built by analogy with a form of TiMo₃, in space group Immm, lies 36 meV per atom below the crystal."]}, "run_times": {"this_property": ["The learned potential PET-OMat, first guess at the structure, which DFT may not use (4 atoms): 7 s on 4 vCPUs (Intel Xeon).", "The learned potential PET-OMat, screening and relaxations of candidate slabs, 4 runs (at most 112 atoms): from 19 s (1 face) to 93 s (13 faces) on 16 vCPUs (Intel Xeon), summing to 2.7 min.", "r²SCAN relaxation in a fixed cell, 4 runs (cell with vacuum): from 16 s (12 atoms, 108 k-points, 4 steps) to 3.0 min (40 atoms, 36 k-points, 11 steps) on 16 vCPUs (AMD EPYC), summing to 4.8 min.", "r²SCAN single point, 5 runs: from 20 s (8 atoms, 1,890 k-points) to 1.7 min (40 atoms, 90 k-points, cell with vacuum) on 16 vCPUs (AMD EPYC), summing to 3.5 min.", "r²SCAN single point, 3 runs (4 atoms): from 15 s (3,549 k-points) to 38 s (3,402 k-points) on 4 vCPUs (AMD EPYC), summing to 77 s.", "Together these used 3.0 vCPU-hours.", "These runs were for 4 cuts of its faces together."]}}